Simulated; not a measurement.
{"formula": "SrCa5Mg2", "space_group": "Immm", "property": "magnetic moments under pressure", "method": {"name": "r²SCAN, from cells of slightly less and more volume with the shape and atoms relaxed, at 0 K", "program": "dft", "known_error": "In our tests of r²SCAN on three strongly magnetic metals, the net moment's fall with pressure was within 12% of the measured one in two of them, but three times too small in YFe₂, and in 29 crystals whose d ln m/d ln V was 1 or more, another meta-GGA found no magnetic order in half, and typically differed by a factor of two in the rest."}, "caution": "The crystal's structure or ground state is in some doubt; see the notes after the results.", "values": {"log_moment_slope_with_log_volume": 1.83, "hydrostatic_bulk_modulus_GPa": 18.1}, "structure": {"cell": {"a": 3.968, "b": 11.416, "c": 14.09}, "sites": [["Sr", "2a", 0, 0, 0], ["Ca", "2d", 0.5, 0, 0.5], ["Ca", "8l", 0, 0.2204, 0.361], ["Mg", "4j", 0.5, 0, 0.2437]], "relaxed_in": "r²SCAN", "starting_structure": "a calculated one from the Alexandria database"}, "ground_state": {"method": "r²SCAN", "program": "dft", "energy_above_hull_meV_per_atom": 81, "magnetic_order": "ferromagnetic", "kind_of_order_is_decided_in_this_method": false}, "notes_on_the_results": {"notes": ["With 2% less and more volume (steps of 0.02 in ln V), and the shape and atoms relaxed, in the same magnetic order, the pressure changes by +0.37 and −0.35 GPa, which is a bulk modulus of 18.1 GPa. Each 1% of volume changes a by 0.53%, b by 0.22% and c by 0.26%.", "The integral of the spin density's size, which is 0.19 μB per atom, changes by −3.51% when squeezed and by +3.82% when stretched, so d ln m/d ln V is 1.83. The net moment changes by −0.044 and +0.043 μB per formula unit.", "The remaining notes are on the crystal's structure and ground state.", "The magnetic order is undecided, since no order with opposed spins was tried. DFT often gives a metal weak moments that the real one lacks, so this one's may not be real."]}, "run_times": {"this_property": ["r²SCAN relaxation in a fixed cell, 8 runs (8 atoms, 324 k-points, spin-polarised): from 28 s (1 step) to 3.1 min (3 steps) on 16 vCPUs, summing to 9.3 min."]}}